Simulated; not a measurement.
{"material": "amorphous SiO₂/largely crystalline HfO₂ with an oxide layer of 75% Ag and 25% Mg", "family": "dipole layers between amorphous silica and largely crystalline hafnia", "design": {"dopant": "Mg", "codopant": "Ag", "share": 75}, "added_cations_1e14_per_cm2": {"Ag": 5.44, "Mg": 1.81}, "method": "Learned potentials made this structure. NEP89 quenched the two films, and PET-MAD relaxed them, and then, with every mass set to 25 u, melted the middle of the stack at 5000 K, held it at 3200 K for 4.5 ps, cooled it to 1400 K in 9 ps and then to 100 K, and relaxed it. r²SCAN at 500 eV (PAW, Γ point, dipole correction) then relaxed it for up to 12 steps, towards 0.12 eV/Å. Atoms tagged 0 stayed where the potentials put them, and those tagged 2 moved as one body. The undoped stacks' and crystalline oxides' values were calculated beforehand in the DFT code, with the same PAW files. A threshold shift is the vacuum step of a blank, which is the same stack with a layer of HfO₂, less this stack's.", "check_against_measurements": "This method missed its check: for six elements, differences between mean shifts were 0.32 V off, where 0.25 was allowed and predicting no change gives 0.44. That supports a large change's direction, and not its size. The other quantities are unchecked. No measured shift was compared for Ag.", "limits": "There is no silicon channel, gate metal or fixed charge, and the layer was put at the interface by hand. The potentials have no explicit long-range electrostatics. PET-MAD's energies favour large dipoles more than r²SCAN's do, so it probably exaggerates differences between layers. The slab's free faces can set its gap. The melt's height is fixed by an assumed volume for each oxide, which the added thickness mostly repeats.", "note": "This is one small glass. Its step scatters from glass to glass by 0.6 to 1.2 V, depending on the layer, so only the mean of many is a prediction. A state's shares are as the DFT code divides it among the atoms, and another division would give other shares.", "zero_of_the_shifts": "The blank only adds HfO₂ to HfO₂, which should shift nothing, yet its vacuum step lies 0.26 ± 0.05 V from that of the stack with no layer, for an unknown cause. So the zero of these shifts is unsure by about that much, and those from the blank were mostly more negative than the measured ones.", "threshold_shift_of_all_cells_V": {"mean": -0.831, "standard_error": 0.078, "cells": 123, "mean_from_the_stack_with_no_layer": -0.569}, "r2SCAN": {"vacuum_step_hafnia_less_silica_eV": -0.112, "slab_gap_eV": 2.458, "highest_filled_state_shares": {"O": 0.42, "Si": 0.0, "Hf": 0.04, "Ag": 0.54, "Mg": 0.0}, "lowest_empty_state_shares": {"O": 0.46, "Si": 0.03, "Hf": 0.06, "Ag": 0.45, "Mg": 0.01}, "threshold_shift_V": -1.511, "largest_force_left_eV_per_angstrom": 0.063, "dopants": {"Ag": {"effective_coordination_number": 3.01, "oxygen_bond_angstrom": 2.299, "share_of_its_oxygens_on_Si": 0.5, "share_of_its_oxygens_on_Hf": 0.5}, "Mg": {"effective_coordination_number": 3.92, "oxygen_bond_angstrom": 1.974, "share_of_its_oxygens_on_Si": 0.43, "share_of_its_oxygens_on_Hf": 0.57}}, "Si_O_Si_bridges": 44, "oxygens_on_one_Si": 8, "O_O_bonds": 0}, "structure_from_the_learned_potentials": {"cell_angstrom": [10.5, 10.5, 28.0], "elements": "O Si O Si O O O Si Si Si Si O O O O O O O Si O O O O O O O O Si Si O O O Si Si Si Si O O O O O Si O Si Si O O Si O O O Si Si Si O O Si O O O O O O O O O O Si Si O O Si O O O O Hf O Hf O Hf O O O O O O O Hf O O O O Hf O Hf Hf Hf Hf Hf O O O O O O O O Hf Hf O O O O O O O O Hf Hf O O Hf O Hf O O Hf O Hf O Hf O O Hf O Hf O Hf Hf O Hf O O Ag Mg Ag Mg O Ag O Ag Ag Ag O O O", "tags": "1110001101110111100011001101110100101100111100011110000000010000010000011221121111111212211212212211222212111121112221121222222221121121221211221111111111111", "positions_angstrom": [[6.55, 5.32, 13.78], [3.344, 0.904, 11.672], [6.365, 2.577, 9.478], [8.991, 2.382, 6.117], [5.299, 9.043, 7.016], [9.316, 6.219, 5.031], [2.519, 1.361, 12.962], [8.425, 1.348, 11.481], [4.609, 7.704, 7.599], [0.707, 5.434, 10.073], [5.83, 2.536, 11.015], [1.826, 9.344, 9.062], [9.418, 9.768, 7.379], [8.988, 0.171, 12.307], [6.903, 5.584, 9.34], [1.457, 6.865, 10.068], [4.259, 5.146, 9.427], [3.86, 3.095, 7.904], [1.38, 1.75, 6.476], [6.755, 5.609, 5.024], [4.313, 2.114, 11.17], [4.892, 7.596, 9.194], [10.026, 8.776, 5.03], [5.055, 3.831, 5.765], [5.937, 3.977, 11.662], [8.559, 1.176, 9.827], [8.08, 2.36, 7.471], [5.46, 6.188, 9.809], [9.413, 4.36, 12.216], [9.184, 2.829, 11.649], [10.437, 7.407, 7.229], [6.831, 1.537, 11.833], [5.292, 5.45, 5.697], [2.692, 6.386, 6.048], [2.403, 0.349, 8.971], [8.342, 5.941, 8.657], [5.7, 6.462, 11.416], [9.748, 5.468, 9.331], [0.071, 2.704, 6.39], [8.96, 0.892, 5.413], [1.771, 4.345, 9.403], [1.947, 0.891, 14.418], [0.321, 4.894, 11.568], [1.096, 8.472, 10.264], [9.948, 10.167, 5.88], [8.339, 5.241, 7.216], [8.464, 3.611, 5.198], [7.428, 1.603, 8.734], [1.267, 8.929, 11.761], [5.628, 9.468, 15.612], [4.195, 10.064, 11.781], [4.161, 2.634, 6.382], [5.199, 0.071, 7.531], [8.218, 5.172, 5.597], [0.951, 0.298, 5.878], [2.693, 2.35, 5.711], [10.4, 7.28, 5.598], [2.547, 5.174, 7.141], [3.906, 0.121, 8.51], [10.066, 8.627, 9.74], [8.208, 7.57, 8.498], [5.4, 6.366, 7.064], [3.919, 6.022, 5.014], [6.625, 0.3, 8.239], [1.715, 1.569, 8.04], [2.223, 0.961, 10.45], [4.995, 1.237, 6.405], [9.597, 8.398, 8.228], [3.162, 4.442, 8.469], [3.12, 7.67, 6.942], [1.366, 6.71, 5.196], [6.616, 5.327, 12.182], [0.178, 2.78, 19.324], [1.906, 9.837, 22.982], [1.907, 6.339, 22.986], [8.304, 6.212, 16.056], [6.853, 2.841, 17.606], [1.905, 2.837, 22.982], [9.113, 8.117, 15.881], [0.178, 6.404, 19.291], [4.3, 1.353, 18.732], [5.786, 6.461, 19.323], [0.64, 4.317, 17.237], [5.61, 1.283, 17.113], [5.301, 9.848, 18.961], [4.311, 4.589, 20.973], [9.797, 8.043, 14.072], [9.561, 4.595, 20.971], [3.057, 8.088, 22.558], [7.552, 8.171, 17.551], [0.337, 9.743, 19.285], [9.565, 8.087, 20.973], [3.662, 3.114, 17.623], [3.054, 1.088, 22.555], [6.832, 1.09, 21.169], [4.382, 7.917, 18.84], [0.471, 9.837, 21.453], [5.722, 6.339, 21.457], [6.762, 6.266, 17.583], [1.194, 8.036, 18.563], [9.558, 1.094, 20.97], [1.586, 4.589, 21.168], [9.598, 9.841, 22.921], [9.596, 2.842, 22.922], [6.206, 4.529, 16.524], [9.599, 6.339, 22.928], [9.398, 4.314, 13.814], [2.756, 6.855, 19.129], [3.805, 8.604, 15.741], [9.972, 4.636, 18.77], [6.836, 4.59, 21.167], [0.383, 0.502, 14.295], [2.397, 1.094, 18.452], [0.258, 7.955, 16.871], [4.308, 1.089, 20.972], [7.158, 6.339, 22.985], [4.348, 9.84, 22.93], [3.349, 6.984, 14.676], [6.795, 10.049, 17.146], [8.303, 1.09, 22.554], [5.737, 2.751, 19.313], [4.348, 6.336, 22.926], [8.308, 8.088, 22.556], [1.591, 8.088, 21.166], [3.054, 4.587, 22.556], [7.155, 2.841, 22.983], [6.838, 8.088, 21.168], [5.718, 2.84, 21.456], [7.157, 9.838, 22.983], [9.893, 0.952, 18.809], [5.037, 7.231, 17.003], [5.719, 9.838, 21.457], [2.939, 8.801, 17.564], [2.8, 10.085, 14.897], [0.468, 2.839, 21.453], [8.044, 4.556, 18.291], [8.306, 4.59, 22.556], [1.582, 1.088, 21.166], [1.73, 2.598, 17.223], [0.47, 6.34, 21.457], [0.02, 1.388, 17.024], [7.854, 4.55, 15.069], [4.313, 8.094, 20.975], [4.345, 2.838, 22.925], [5.581, 10.139, 13.503], [9.413, 1.193, 15.431], [1.265, 7.171, 14.227], [10.372, 9.588, 12.988], [2.155, 2.176, 15.368], [3.6, 8.107, 12.68], [8.036, 2.686, 15.834], [3.386, 4.84, 18.783], [3.864, 5.059, 15.916], [0.336, 2.375, 9.966], [8.193, 5.339, 11.74], [7.978, 1.059, 18.226], [8.402, 10.035, 15.897]]}, "structure_after_r2SCAN": {"cell_angstrom": [10.5, 10.5, 28.0], "elements": "O Si O Si O O O Si Si Si Si O O O O O O O Si O O O O O O O O Si Si O O O Si Si Si Si O O O O O Si O Si Si O O Si O O O Si Si Si O O Si O O O O O O O O O O Si Si O O Si O O O O Hf O Hf O Hf O O O O O O O Hf O O O O Hf O Hf Hf Hf Hf Hf O O O O O O O O Hf Hf O O O O O O O O Hf Hf O O Hf O Hf O O Hf O Hf O Hf O O Hf O Hf O Hf Hf O Hf O O Ag Mg Ag Mg O Ag O Ag Ag Ag O O O", "tags": "1110001101110111100011001101110100101100111100011110000000010000010000011221121111111212211212212211222212111121112221121222222221121121221211221111111111111", "positions_angstrom": [[6.692, 5.476, 13.828], [3.454, 0.976, 11.713], [6.429, 2.597, 9.515], [8.991, 2.382, 6.117], [5.299, 9.043, 7.016], [9.316, 6.219, 5.031], [2.643, 1.467, 13.002], [8.523, 1.394, 11.463], [4.609, 7.704, 7.599], [0.722, 5.464, 10.048], [5.946, 2.551, 11.07], [1.811, 9.393, 9.079], [9.418, 9.768, 7.379], [9.244, 0.282, 12.252], [6.905, 5.575, 9.332], [1.47, 6.896, 10.049], [4.267, 5.134, 9.429], [3.86, 3.095, 7.904], [1.38, 1.75, 6.476], [6.755, 5.609, 5.024], [4.41, 2.18, 11.196], [4.894, 7.582, 9.192], [10.026, 8.776, 5.03], [5.055, 3.831, 5.765], [6.111, 3.95, 11.798], [8.616, 1.204, 9.811], [8.08, 2.36, 7.471], [5.468, 6.178, 9.819], [9.449, 4.45, 12.224], [9.176, 2.925, 11.651], [10.437, 7.407, 7.229], [6.925, 1.487, 11.834], [5.292, 5.45, 5.697], [2.692, 6.386, 6.048], [2.415, 0.38, 8.986], [8.342, 5.941, 8.657], [5.712, 6.425, 11.422], [9.762, 5.485, 9.311], [0.071, 2.704, 6.39], [8.96, 0.892, 5.413], [1.775, 4.357, 9.394], [2.158, 1.087, 14.524], [0.362, 4.922, 11.543], [1.102, 8.497, 10.275], [9.948, 10.167, 5.88], [8.339, 5.241, 7.216], [8.464, 3.611, 5.198], [7.454, 1.599, 8.745], [1.329, 8.976, 11.759], [5.873, 9.807, 15.768], [4.296, 10.135, 11.854], [4.161, 2.634, 6.382], [5.199, 0.071, 7.531], [8.218, 5.172, 5.597], [0.951, 0.298, 5.878], [2.693, 2.35, 5.711], [10.4, 7.28, 5.598], [2.547, 5.174, 7.141], [3.906, 0.121, 8.51], [10.073, 8.623, 9.738], [8.208, 7.57, 8.498], [5.4, 6.366, 7.064], [3.919, 6.022, 5.014], [6.625, 0.3, 8.239], [1.715, 1.569, 8.04], [2.335, 0.998, 10.476], [4.995, 1.237, 6.405], [9.597, 8.398, 8.228], [3.162, 4.442, 8.469], [3.12, 7.67, 6.942], [1.366, 6.71, 5.196], [6.693, 5.378, 12.23], [0.533, 3.152, 19.486], [2.289, 10.228, 23.152], [2.29, 6.73, 23.156], [8.549, 6.552, 16.108], [7.226, 3.202, 17.781], [2.287, 3.227, 23.152], [9.386, 8.455, 16.058], [0.549, 6.761, 19.457], [4.654, 1.731, 18.885], [6.16, 6.85, 19.489], [0.989, 4.655, 17.376], [5.96, 1.67, 17.264], [5.635, 10.221, 19.083], [4.694, 4.98, 21.143], [10.049, 8.29, 14.246], [9.943, 4.985, 21.141], [3.439, 8.478, 22.728], [7.852, 8.516, 17.672], [0.71, 10.135, 19.455], [9.947, 8.478, 21.143], [3.987, 3.494, 17.707], [3.436, 1.478, 22.725], [7.214, 1.48, 21.339], [4.726, 8.264, 19.019], [0.853, 10.228, 21.623], [6.104, 6.729, 21.627], [7.082, 6.605, 17.733], [1.524, 8.411, 18.743], [9.94, 1.484, 21.14], [1.969, 4.98, 21.338], [9.98, 10.232, 23.091], [9.978, 3.232, 23.092], [6.527, 4.864, 16.688], [9.982, 6.73, 23.098], [9.488, 4.462, 13.816], [3.103, 7.226, 19.337], [4.083, 8.866, 15.92], [10.344, 5.0, 18.924], [7.218, 4.981, 21.337], [0.586, 0.718, 14.422], [2.759, 1.479, 18.583], [0.518, 8.315, 17.082], [4.69, 1.479, 21.142], [7.541, 6.729, 23.155], [4.731, 10.23, 23.1], [3.566, 7.226, 14.92], [7.084, 10.414, 17.277], [8.685, 1.48, 22.724], [6.084, 3.136, 19.468], [4.731, 6.727, 23.096], [8.69, 8.479, 22.727], [1.974, 8.479, 21.336], [3.436, 4.977, 22.726], [7.537, 3.232, 23.154], [7.221, 8.478, 21.338], [6.1, 3.231, 21.626], [7.54, 10.228, 23.153], [10.24, 1.329, 18.986], [5.346, 7.546, 17.162], [6.102, 10.228, 21.627], [3.253, 9.137, 17.731], [3.021, 10.289, 15.005], [0.851, 3.23, 21.623], [8.414, 4.923, 18.442], [8.688, 4.98, 22.726], [1.965, 1.479, 21.336], [2.068, 2.921, 17.307], [0.853, 6.73, 21.627], [0.353, 1.719, 17.183], [8.045, 4.868, 15.168], [4.696, 8.485, 21.145], [4.727, 3.229, 23.095], [5.628, 10.234, 13.617], [9.708, 1.529, 15.616], [1.465, 7.382, 14.562], [10.586, 9.775, 13.095], [2.431, 2.382, 15.447], [3.528, 8.296, 12.857], [8.36, 3.047, 15.995], [3.682, 5.161, 19.003], [4.101, 5.332, 16.154], [0.53, 2.389, 10.31], [8.253, 5.446, 11.728], [8.332, 1.407, 18.381], [8.676, 10.38, 16.026]]}, "run_times": ["melt and quench of 2 cells with the learned potential PET-MAD, 64 runs (157 atoms): 2,581 to 6,597 s each on 4 vCPUs (AMD EPYC, Intel Xeon).", "r²SCAN relaxation, 125 runs (157 atoms): 120 to 1,118 s each on 16 vCPUs (AMD EPYC, Intel Xeon).", "HSE06 single point, 4 runs (157 atoms): 373 to 488 s each on 16 vCPUs (AMD EPYC)."]}